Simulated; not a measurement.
{"formula": "HfCuZn", "space_group": "Immm", "property": "electric field gradients and quadrupole couplings", "method": {"name": "r²SCAN", "program": "dft", "known_error": "In our tests on 74 crystals, 83 quadrupole couplings of various elements lay typically 10% from the measured ones, and within 25% four times in five, though small ones can be far off."}, "notes": ["The gradients are for atoms at rest. Vzz is the tensor's principal value of largest size. A coupling is the size of eQVzz/h, for the isotope's tabulated quadrupole moment Q (Stone, IAEA, INDC(NDS)-0833, 2021).", "Spin–orbit coupling is left out, which can move the gradients at and beside Hf. In our tests it moved some heavy elements' by next to nothing, and Bi's in Bi₂Se₃ by over half."], "caution": "Some of these results are doubtful; see the notes after them.", "values": {"sites": {"Hf": {"Vzz_1e21_V_per_m2": -10.5, "asymmetry": 0.02, "isotope": "177Hf", "quadrupole_coupling_size_MHz": 852, "highest_NQR_line_MHz": 183}, "Cu": {"Vzz_1e21_V_per_m2": 5.68, "asymmetry": 0.1, "Vzz_axis": "along b", "isotope": "63Cu", "quadrupole_coupling_size_MHz": 30.2, "highest_NQR_line_MHz": 15.1}, "Zn": {"Vzz_1e21_V_per_m2": 7.74, "asymmetry": 0.1, "isotope": "67Zn", "quadrupole_coupling_size_MHz": 22.8, "highest_NQR_line_MHz": 6.84}}}, "structure": {"cell": {"a": 4.275, "b": 5.901, "c": 7.439}, "sites": [["Hf", "4g", 0, 0.2533, 0], ["Cu", "4i", 0, 0, 0.3339], ["Zn", "4j", 0.5, 0, 0.168]], "relaxed_in": "r²SCAN", "starting_structure": "a calculated one from the Alexandria database"}, "ground_state": {"method": "r²SCAN", "program": "dft", "energy_above_hull_meV_per_atom": 68, "magnetic_order": "none"}, "notes_on_the_results": {"notes": ["By Löwdin's projections, Cu's d orbitals hold 9.68 electrons, and dxy + dx²−y² − (dxz + dyz)/2 − dz² is −0.03, with z along the axis of Vzz. These counts move charge from anions to cations, so they compare only between sites with like neighbours, and to about 0.03 electron. A positive imbalance makes Vzz more positive, but uneven p orbitals, which aren't counted, often outweigh it.", "At Hf and Zn, a coarser mesh of k-points may change the gradient by up to a quarter, or by 0.04 × 10²¹ V/m² where it is small.", "The remaining notes are on the crystal's structure and ground state.", "The crystal lies 68 meV per atom above another structure of this formula, one from Alexandria in space group P-62m."]}, "run_times": {"this_property": ["r²SCAN single point with electric field gradients (6 atoms, 4,800 k-points): 43 s on 16 vCPUs (Intel Xeon).", "r²SCAN single point with electric field gradients (6 atoms, 2,025 k-points): 35 s on 4 vCPUs (AMD EPYC).", "r²SCAN single point (6 atoms, 1,008 k-points): 89 s on 4 vCPUs (Intel Xeon).", "Together these used 20 vCPU-minutes."]}}